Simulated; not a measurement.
{"formula": "ScNi2Si2", "space_group": "I4/mmm", "property": "Bader charges", "method": {"name": "r²SCAN, with Bader's analysis of the density", "program": "our DFT code", "known_error": "In our tests on over 100 crystals, our DFT code's and VASP's mean charges of an element differed by 0.01 e in the median, and by about 0.3 e at most, in perchlorates, where our DFT code's match a calculation with all the electrons."}, "notes": ["A Bader charge is not an oxidation state: in a salt it's usually smaller, and in an alloy it also counts how the atoms share the space.", "Our own script averages the atoms' charges, and gives any maximum of the density on a bond between two like atoms of a non-metal or metalloid to those atoms.", "Electrons between the atoms, as in an electride, count as an atom's unless the density has a maximum there."], "values": {"mean_charges_e": {"Sc": 1.63, "Ni": -0.63, "Si": -0.18}, "mean_basin_volumes_Å3": {"Sc": 10.9, "Ni": 13.7, "Si": 15.2}}, "structure": {"cell": {"a": 3.794, "c": 9.527}, "sites": [["Sc", "2a", 0, 0, 0], ["Ni", "4d", 0, 0.5, 0.25], ["Si", "4e", 0, 0, 0.3782]], "relaxed_in": "r²SCAN", "starting_structure": "a calculated one from the Materials Project"}, "ground_state": {"method": "r²SCAN", "program": "our DFT code", "energy_above_hull_meV_per_atom": 0, "magnetic_order": "none"}, "run_times": {"this_property": ["Our DFT code, r²SCAN single point with Bader charges (5 atoms, 1,600 k-points): 7 s on 4 vCPUs (AMD EPYC)."]}}